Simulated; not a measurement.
{"formula": "InGaO3", "space_group": "R-3", "property": "orbital make-up of the electronic states", "method": {"name": "r²SCAN, with Löwdin's projections of the states", "program": "our DFT code", "known_error": "In our tests on 61 crystals, our DFT code and VASP agreed within 0.05 eV on a centre and 1 point on a share nine times in ten, but another choice of orbitals often changes a share by 10 to 60% of itself, and typically moves a centre by 0.1 eV, or by 0.3 for an early metal's d and 0.7 for a metal's p."}, "notes": ["Our DFT code projects the states on free atoms' orbitals, made orthogonal by Löwdin's method, and our own script averages over energy, so counts and shares are approximate.", "A shell's centre is the mean energy of the middle 80% of its filled states, over all its element's atoms, and its marks are the means around their 10% and 90% points. Its count includes its share of the bonds, so a formally empty shell has one too.", "What a shell has below the lowest energy that is counted, as in the 2s bands of N, O and F, is left out, so its count can be short.", "Energies are from the valence-band top, and states are counted down to −12 eV, or −17 for In 5s and Ga 4s. A shell may have gaps between its marks, so its centre is a mean and needn't be a level. Weight in a distant band can pull a mark far out, and the centre too.", "The shares of the highest filled and the lowest empty state are means over any states that are degenerate with them. Those within 0.3 eV can differ, since a flatter band nearby can outweigh that state.", "The rest of the states lies in shells that aren't named, such as most elements' outer s, or in no orbital, as between the atoms.", "These states are calculated without spin–orbit coupling, which would split In 5p.", "The remaining notes are on the crystal's structure and ground state.", "The gap of an oxide of Zn, Cd, In or tetravalent Sn in r²SCAN is often half the real one."], "structure": {"cell": {"a": 5.226, "c": 14.113}, "sites": [["In", "6c", 0, 0, 0.1382], ["Ga", "6c", 0, 0, 0.3504], ["O", "18f", 0.0223, 0.3797, 0.9216]], "relaxed_in": "r²SCAN", "starting_structure": "a calculated one from the Alexandria database"}, "values": {"filled_shells": {"In 5s": {"electrons_per_atom": 0.5, "centre_eV": -4.51, "lower_mark_eV": -5.9, "upper_mark_eV": -2.1}, "In 5p": {"electrons_per_atom": 0.7, "centre_eV": -2.87, "lower_mark_eV": -5.1, "upper_mark_eV": -1.0}, "Ga 4s": {"electrons_per_atom": 0.5, "centre_eV": -5.23, "lower_mark_eV": -6.3, "upper_mark_eV": -3.0}, "Ga 4p": {"electrons_per_atom": 0.7, "centre_eV": -3.09, "lower_mark_eV": -4.9, "upper_mark_eV": -1.3}, "O 2p": {"electrons_per_atom": 4.9, "centre_eV": -1.95, "lower_mark_eV": -4.9, "upper_mark_eV": -0.3}}, "shares_within_0.3_eV_of_the_valence_band_top_percent": {"O 2p": 96, "the rest": 4}, "shares_within_0.3_eV_of_the_conduction_band_bottom_percent": {"In 5s": 39, "Ga 4s": 21, "O 2p": 7, "In 5p": 2, "Ga 4p": 1, "the rest": 30}, "shares_of_the_highest_filled_state_percent": {"O 2p": 97, "the rest": 3}, "shares_of_the_lowest_empty_state_percent": {"In 5s": 42, "Ga 4s": 24, "O 2p": 2, "the rest": 32}}, "ground_state": {"method": "r²SCAN", "program": "our DFT code", "energy_above_hull_meV_per_atom": 44, "magnetic_order": "none"}, "notes_on_the_results": {"notes": ["The remaining notes are on the crystal's structure and ground state.", "The crystal lies 44 meV per atom above another structure of this formula, a measured one (COD 4031807) in space group P6_3/mmc."]}, "run_times": {"this_property": ["Our DFT code, r²SCAN single point with density of states (10 atoms, 6×6×6 k-mesh, 13×13×13 k-mesh for the density of states): 12 s on 16 vCPUs (AMD EPYC)."]}}